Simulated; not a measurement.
{"formula": "Y2NI3", "space_group": "C2/m", "property": "Bader charges", "method": {"name": "r²SCAN+rVV10, with Bader's analysis of the density", "program": "our DFT code", "known_error": "In our tests on over 100 crystals, our DFT code's and VASP's mean charges of an element differed by 0.01 e in the median, and by about 0.3 e at most, in perchlorates, where our DFT code's match a calculation with all the electrons."}, "notes": ["Sites are numbered by element in the order of the structure's list, and are given only where an element's atoms differ by 0.05 e or more.", "A Bader charge is not an oxidation state: in a salt it's usually smaller, and in an alloy it also counts how the atoms share the space.", "Our own script averages the atoms' charges, and gives any maximum of the density on a bond between two like atoms of a non-metal or metalloid to those atoms.", "The values leave out spin–orbit coupling.", "The remaining notes are on the crystal's structure and ground state.", "The gap of a halide in r²SCAN+rVV10 is typically 25 to 35% too narrow, by our tests.", "With spin–orbit coupling a gap in r²SCAN+rVV10 is usually too narrow, so it needn't be nearer the real one than the gap without."], "structure": {"cell": {"a": 18.703, "b": 3.962, "c": 11.839, "beta": 122.81}, "sites": [["Y", "4i", 0.0715, 0, 0.4585], ["Y", "4i", 0.3722, 0, 0.2269], ["N", "4i", 0.0703, 0, 0.6483], ["I", "4i", 0.1647, 0, 0.0123], ["I", "4i", 0.2793, 0, 0.3826], ["I", "4i", 0.4546, 0, 0.7633]], "relaxed_in": "r²SCAN+rVV10", "starting_structure": "a calculated one from the Alexandria database"}, "values": {"mean_charges_e": {"Y": 1.97, "N": -1.87, "I": -0.69}, "charges_of_unlike_sites_e": {"Y1": 1.93, "Y2": 2.01}, "mean_basin_volumes_Å3": {"Y": 15.3, "N": 19.1, "I": 44.6}}, "ground_state": {"method": "r²SCAN+rVV10", "program": "our DFT code", "energy_above_hull_meV_per_atom": 45, "magnetic_order": "none"}, "run_times": {"this_property": ["Our DFT code, r²SCAN+rVV10 single point with Bader charges (12 atoms, 120 k-points): 22 s on 16 vCPUs (Intel Xeon)."]}}